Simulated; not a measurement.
{"what": "the Si 2p and O 1s XPS lines at a defect", "defect": "a vacancy of O", "place": "5.5 Å into the amorphous SiO₂ from interface 1, the Si face, (0001), of 4H-SiC under nitrided SiO₂", "stack": "nitrided SiO₂ on the polar faces of 4H-SiC", "series": ["XPS lines: the O vacancy in a stack of nitrided SiO₂ on the polar faces of 4H-SiC, by its depth at interface 1, the Si face, (0001), of 4H-SiC under nitrided SiO₂"], "model": "The clean cell has 283 atoms and is 11.1 × 11.1 Å in the plane. It repeats 15 Å of 4H-SiC and 12 Å of amorphous SiO₂, with no vacuum. In the plane the 4H-SiC has r²SCAN's lattice constant (a = 3.078 Å). The film is one small, fully bonded network of about 2.3 g/cm³, which stands in for the glass. It has five N atoms near interface 1, but its band edges and permittivity are taken as the pure oxide's. Interface 1 has six Si–O and five Si–N bonds to the film, with one C adatom on three Si. Interface 2 has three C–Si and three C–O bonds to the film, with eight threefold N atoms in place of C. The cell is one of 48 networks that were annealed by switching bonds under a model of springs, with three H atoms on chosen sorts of site. The learned potential PET-MAD relaxed the lowest, and r²SCAN chose among eight for a low energy, a clean gap, a small field in the channel and a usual density. The cell was aged until 47 anneals and pushes with PET-MAD proposed nothing that r²SCAN put 0.01 eV lower. r²SCAN then relaxed its atoms and its period. A real interface has many local structures, and this is only one.", "method": "XPS binding energies by ΔSCF in VASP 6.6.1, with plane waves to 420 eV and PAW potentials, in the screened hybrid HSE06, the meta-GGA r²SCAN and the GGA PBEsol, each self-consistent. A binding energy is the total energy with one core electron taken from one atom, less the ground state's, with the atoms held. The valence electrons relax about the hole. The hole is spherical and has no spin, and the other core electrons are frozen, so there are no multiplets, spin–orbit splittings, satellites or widths. The structures were relaxed beforehand in our DFT code's HSE06. The runs have the one k-point (¼, ¼, ¼). The electron leaves the cell, and the hole's periodic images are removed by this study's own solution of Komsa and Pasquarello's model, with the layers' calculated optical permittivities. That leaves a lone hole at its nearest interface, with the thick layer on each side going on for ever, and with any layer of under 8.5 Å between them as it is. No layer has free carriers. The defect has the lowest form that a search found near its site, from starts that were built by rule or proposed by learned potentials. It's named as it was built, and its bonds show what it became. Only a few of the added and near atoms have a hole. Most near ones were picked for a bond to an added atom or for the largest change of their potential in our DFT code, so they aren't typical. Each charge has the spin that a search for lower electronic states found in our DFT code, and keeps it with the hole. Of the charges that stayed at the defect, those given are up to three that HSE06 has lowest as the Fermi level crosses the gap of 4H-SiC, with the one at its top, and the neutral one of a bare O vacancy. None under −4 was tried, and those over +4 only for some impurities and added protons. The defect's own images are removed by that model too, with static permittivities, and its cell is lined up with the clean stack at the far atoms. The PAW files are C, H, N, O and Si_GW. VASP's warning from BRMIX comes once, as a charged cell's run starts from neutral atoms' densities, and is harmless there. Where mixing didn't settle, a run went on by direct minimisation, and any error from FEXCP is that first try's.", "known_errors": "Against measurements, this study's HSE06 values (r²SCAN's at metals) were off on average by 0.32 eV (28.4%) in 55 shifts of atoms at interfaces or defects (with the right sign in 50 of the 51 of 0.3 eV or more), 0.33 eV (12.1%) in 16 shifts between layers (with the right sign in 16 of the 16 of 0.3 eV or more) and 0.42 eV (42% of a typical shift of 1 eV) in 38 lines counted from another element's or from a metal's Fermi level. Our marks are 25% with nine right signs in ten for each of the first two groups, and 0.5 eV for the third. By those, the first misses. Without GeO₂'s values, whose miss led us to change Ge's PAW file, the first group was 0.29 eV (26.6%) off, and the first misses. 49 more measured values have no calculated one. A measured peak's assignment to a bonding is itself often inferred, and some were measured on another shell, as Ga's and Ge's 3d. Of the shifts in the first two groups, Si's 36 were 0.20 eV (10.8%) off; O's 12 were 0.50 eV (32.1%) off. As a test of the frozen core, HSE06's shifts between gas molecules were set against all-electron ΔSCF in PySCF: Si 2p was, on average over 5 shifts, 0.26 eV (12%) too large; O 1s was, on average over 15 shifts, 0.02 eV (1%) off. In r²SCAN, a cell of twice the area moved six shifts in three clean stacks by up to 0.04 eV (4% of a shift of 1 eV), and a 4 × 4 mesh of k-points by up to 0.01. A shift between two layers includes this model's interface dipole. Its error can only be judged from the band offsets, which have the functional's own error too. Over this study's defects the size checks average 0.02, 0.03 and 0.07 eV at charges 0, ±1 and ±2 (about 9, 3 and 6% of the initial-state changes), though far-reaching forms have none. At ±3 and ±4, where few have one, the correction for the defect's images averages 0.4 eV (25%). No higher charge has one, so those are the least sure. ", "notes": ["With the defect in charge +2, Si201 lies 1.5 Å from its own site in the clean stack.", "No value is given where a run didn't converge or gave no result. That is so in HSE06 for Si212 in charge +2.", "No value is given where the hole pulls an empty level under the filled ones, and draws electrons into it, which sudden photoemission need not do. That is so in r²SCAN and PBEsol for Si212 in charge +2.", "A hole and its periodic images can pull an empty level under the filled ones, and the lowest state then has electrons in that level, which sudden photoemission need not put there. Where that happened or was likely, or the run didn't settle, the value is instead that of the state which direct minimisation reaches from the ground state's orbitals, with no empty bands, of which VASP warns. That is so in PBEsol for Si201 in charge +2."], "conventions": "A shift is positive where the binding energy is higher, and counts from a layer's mean line in the clean stack: Si 2p from that of the 4H-SiC and O 1s from that of the amorphous SiO₂. A mean line is that of the layer's regular inner atoms, with their mean initial state and the mean screening of up to three of them. A shift's initial-state part is that of the core's Kohn–Sham level in the ground state, and its final-state part is the rest, which comes from how the hole is screened. Each binding energy is calculated as a difference from the same line in a gas, and put on an absolute scale by the measured Si 2p at 107.3 eV in SiH₄ (as given in Ozaki, arXiv:1607.05544, 2016) and O 1s at 539.9 eV in H₂O (as given in Huang, J. Chem. Theory Comput., 20, 7990, 2024). A shift uses no measured value. The valence edge of 4H-SiC is its bulk's, at the layer's middle in the clean stack, in each functional's own bands, and a crystal's includes spin–orbit coupling. Its distance from this cell's last filled level is our DFT code's, with r²SCAN's for PBEsol. A measurement from the Fermi level is higher by that level's height over the edge. An IAO charge is an atom's charge in our DFT code's intrinsic atomic orbitals, in HSE06, without the hole. Atoms keep their numbers in the clean stack. A depth counts from the plane that divides two layers, which an interface's own atoms can lie on either side of. Interface 1 is the Si face, (0001), of 4H-SiC under nitrided SiO₂. Interface 2 is the C face, (000-1), of 4H-SiC under nitrided SiO₂. Added atoms follow the last. A change is an atom's binding energy with the defect, less its own in the clean stack. Places in Å count from the defect's centre, with z across the layers. A size check is what a cell of twice the area, relaxed again, would add to a line's initial-state part, going by the potential at that atom in our DFT code's HSE06. The values don't include it.", "mean_lines_of_the_clean_stack": [{"line": "Si 2p", "layer": "4H-SiC", "inner_atoms": 60, "of_which_a_hole_counts_in_the_mean": 1, "shift_eV": "the zero", "Si 2p binding energy from the valence edge of 4H-SiC, eV": {"HSE06": 99.23, "r²SCAN": 99.57, "PBEsol": 99.78}, "standard_deviation_of_their_initial_state_shifts_in_PBEsol_eV": 0.13, "slope_of_the_layer's_initial_state_shifts_along_z_in_PBEsol_eV_per_nm": -0.12, "part of the line that is screening by the other layers, in the continuum model, eV": 0.04}, {"line": "Si 2p", "layer": "amorphous SiO₂", "inner_atoms": 17, "of_which_a_hole_counts_in_the_mean": 3, "shift_eV": {"HSE06": 2.66, "r²SCAN": 2.72, "PBEsol": 2.51}, "Si 2p binding energy from the valence edge of 4H-SiC, eV": {"HSE06": 101.89, "r²SCAN": 102.29, "PBEsol": 102.29}, "standard_deviation_of_their_initial_state_shifts_in_PBEsol_eV": 0.18, "slope_of_the_layer's_initial_state_shifts_along_z_in_PBEsol_eV_per_nm": -0.11, "part of the line that is screening by the other layers, in the continuum model, eV": -0.16}, {"line": "O 1s", "layer": "amorphous SiO₂", "inner_atoms": 40, "of_which_a_hole_counts_in_the_mean": 3, "shift_eV": "the zero", "O 1s binding energy from the valence edge of 4H-SiC, eV": {"HSE06": 530.86, "r²SCAN": 531.33, "PBEsol": 531.56}, "standard_deviation_of_their_initial_state_shifts_in_PBEsol_eV": 0.13, "slope_of_the_layer's_initial_state_shifts_along_z_in_PBEsol_eV_per_nm": -0.11, "part of the line that is screening by the other layers, in the continuum model, eV": -0.16}], "the_same_atoms_in_the_clean_stack": [{"atom": "Si212", "place": "5.5 Å into the amorphous SiO₂ from interface 2", "bonds_angstrom": {"O259": 1.622, "O240": 1.625, "O260": 1.626, "O227": 1.627}, "iao_charge": 1.84, "Si 2p shift, eV": {"HSE06": 2.71, "r²SCAN": 2.77, "PBEsol": 2.56}, "parts_of_PBEsol's_shift_eV": {"initial_state": 0.98, "final_state": 1.58}}, {"atom": "Si201", "place": "4.6 Å into the amorphous SiO₂ from interface 1", "bonds_angstrom": {"O258": 1.599, "O266": 1.605, "O260": 1.613, "O272": 1.625}, "iao_charge": 1.85, "Si 2p shift, eV": {"HSE06": 2.66, "r²SCAN": 2.72, "PBEsol": 2.5}, "parts_of_PBEsol's_shift_eV": {"initial_state": 0.98, "final_state": 1.52}}, {"atom": "O273", "place": "3.1 Å into the amorphous SiO₂ from interface 1", "bonds_angstrom": {"Si209": 1.611, "Si205": 1.617}, "bond_angles_degrees": [145], "iao_charge": -0.89, "O 1s shift, eV": {"HSE06": -0.18, "r²SCAN": -0.18, "PBEsol": -0.2}, "parts_of_PBEsol's_shift_eV": {"initial_state": 0.07, "final_state": -0.27}}], "with_the_defect": [{"charge": "+2", "net_spin_moment_mu_B": 0, "Fermi levels at which our DFT code's HSE06 has it lowest of the charges that stayed at the defect, in eV over the valence edge of 4H-SiC where that layer comes nearest, in a gap of 3.13 eV": [0.0, 0.22], "place": "5.4 Å into the amorphous SiO₂ from interface 1", "new_bonds_angstrom": {"Si201–O273": 1.8}, "atoms_with_a_hole": [{"atom": "Si212", "which": "2.5 Å from the defect's centre", "place": "4.8 Å into the amorphous SiO₂ from interface 2", "bonds_angstrom": {"O259": 1.544, "O227": 1.56, "O240": 1.569}, "bond_angles_degrees": [117, 119, 123], "iao_charge": 1.92, "size_check_eV": 0.03}, {"atom": "Si201", "which": "3.0 Å from the defect's centre", "place": "3.8 Å into the amorphous SiO₂ from interface 1", "bonds_angstrom": {"O266": 1.579, "O272": 1.58, "O258": 1.621, "O273": 1.803}, "iao_charge": 1.85, "Si 2p shift, eV": {"HSE06": 4.69, "r²SCAN": 4.66, "PBEsol": 4.34}, "parts_of_PBEsol's_shift_eV": {"initial_state": 3.03, "final_state": 1.31}, "change_eV": {"HSE06": 2.03, "r²SCAN": 1.94, "PBEsol": 1.84}, "parts_of_PBEsol's_change_eV": {"initial_state": 2.05, "final_state": -0.21}, "size_check_eV": 0.06}, {"atom": "O273", "which": "4.5 Å from the defect's centre", "place": "3.3 Å into the amorphous SiO₂ from interface 1", "bonds_angstrom": {"Si209": 1.749, "Si201": 1.803, "Si205": 1.828}, "bond_angles_degrees": [87, 125, 147], "iao_charge": -0.82, "O 1s shift, eV": {"HSE06": 2.79, "r²SCAN": 2.73, "PBEsol": 2.56}, "parts_of_PBEsol's_shift_eV": {"initial_state": 3.28, "final_state": -0.72}, "change_eV": {"HSE06": 2.98, "r²SCAN": 2.91, "PBEsol": 2.76}, "parts_of_PBEsol's_change_eV": {"initial_state": 3.21, "final_state": -0.45}, "size_check_eV": 0.08}], "near_atoms_angstrom": {"Si212": [0.87, 1.32, 1.9], "O227": [-0.65, 1.64, 1.75], "O258": [1.74, -1.86, -0.33], "O239": [-2.51, 1.07, 0.05], "O266": [0.54, -1.13, -2.44], "O276": [-1.78, -0.63, 2.01], "Si216": [-2.14, 0.88, 1.59], "O259": [1.4, -0.01, 2.47], "Si201": [0.9, -2.41, -1.6], "O265": [0.66, -2.43, 2.06], "O240": [1.92, 2.38, 1.42], "O225": [-2.52, -0.28, -2.25], "O247": [0.5, 3.5, -0.35], "Si207": [-3.3, 0.84, -1.36], "O272": [-0.27, -3.45, -1.36], "Si200": [1.62, -1.57, 2.99], "O261": [-1.06, 3.01, -2.47], "O273": [2.47, -3.11, -2.17]}, "PBEsol's initial-state changes of the near atoms' lines, with no hole, eV": {"Si212 2p": 2.84, "O227 1s": 2.78, "O258 1s": 1.99, "O239 1s": 1.27, "O266 1s": 1.59, "O276 1s": 1.3, "Si216 2p": 1.61, "O259 1s": 2.57, "Si201 2p": 2.05, "O265 1s": 1.31, "O240 1s": 2.54, "O225 1s": 0.82, "O247 1s": 1.33, "Si207 2p": 0.96, "O272 1s": 1.67, "Si200 2p": 1.56, "O261 1s": 0.82}}, {"charge": "0", "net_spin_moment_mu_B": 0, "Fermi levels at which our DFT code's HSE06 has it lowest of the charges that stayed at the defect, in eV over the valence edge of 4H-SiC where that layer comes nearest, in a gap of 3.13 eV": [0.23, 3.13], "place": "5.4 Å into the amorphous SiO₂ from interface 1", "new_bonds_angstrom": {"Si201–Si212": 2.53}, "atoms_with_a_hole": [{"atom": "Si212", "which": "1.3 Å from the defect's centre", "place": "5.8 Å into the amorphous SiO₂ from interface 2", "bonds_angstrom": {"O227": 1.635, "O259": 1.639, "O240": 1.649, "Si201": 2.526}, "iao_charge": 1.42, "Si 2p shift, eV": {"HSE06": 2.09, "r²SCAN": 2.1, "PBEsol": 1.97}, "parts_of_PBEsol's_shift_eV": {"initial_state": 0.92, "final_state": 1.05}, "change_eV": {"HSE06": -0.62, "r²SCAN": -0.67, "PBEsol": -0.58}, "parts_of_PBEsol's_change_eV": {"initial_state": -0.06, "final_state": -0.52}, "size_check_eV": -0.01}, {"atom": "Si201", "which": "1.4 Å from the defect's centre", "place": "4.7 Å into the amorphous SiO₂ from interface 1", "bonds_angstrom": {"O258": 1.61, "O266": 1.631, "O272": 1.654, "Si212": 2.526}, "iao_charge": 1.38, "Si 2p shift, eV": {"HSE06": 2.04, "r²SCAN": 2.05, "PBEsol": 1.92}, "parts_of_PBEsol's_shift_eV": {"initial_state": 0.94, "final_state": 0.98}, "change_eV": {"HSE06": -0.62, "r²SCAN": -0.67, "PBEsol": -0.58}, "parts_of_PBEsol's_change_eV": {"initial_state": -0.04, "final_state": -0.54}, "size_check_eV": 0.02}, {"atom": "O273", "which": "4.7 Å from the defect's centre", "place": "3.2 Å into the amorphous SiO₂ from interface 1", "bonds_angstrom": {"Si209": 1.611, "Si205": 1.62}, "bond_angles_degrees": [144], "iao_charge": -0.89, "O 1s shift, eV": {"HSE06": -0.19, "r²SCAN": -0.18, "PBEsol": -0.21}, "parts_of_PBEsol's_shift_eV": {"initial_state": 0.08, "final_state": -0.29}, "change_eV": {"HSE06": -0.01, "r²SCAN": 0.0, "PBEsol": -0.01}, "parts_of_PBEsol's_change_eV": {"initial_state": 0.02, "final_state": -0.03}, "size_check_eV": 0.02}], "near_atoms_angstrom": {"Si212": [0.48, 0.75, 0.88], "Si201": [0.18, -1.14, -0.76], "O227": [-0.87, 1.5, 1.44], "O266": [0.43, -0.68, -2.3], "O258": [1.57, -1.85, -0.35], "O259": [1.16, 0.01, 2.17], "O240": [1.44, 2.0, 0.41], "O272": [-0.96, -2.34, -0.74], "O276": [-1.94, -0.74, 2.01], "Si216": [-2.31, 0.78, 1.56], "O239": [-2.97, 0.93, 0.1], "O265": [0.77, -2.56, 2.02], "O225": [-2.54, -0.19, -2.23], "Si200": [1.58, -1.42, 2.81], "Si207": [-3.49, 0.86, -1.41], "Si209": [2.98, -2.3, -0.91], "Si215": [1.37, 3.64, 0.54], "O273": [2.74, -3.12, -2.28]}, "PBEsol's initial-state changes of the near atoms' lines, with no hole, eV": {"Si212 2p": -0.06, "Si201 2p": -0.04, "O227 1s": 0.06, "O266 1s": 0.09, "O258 1s": -0.01, "O259 1s": -0.01, "O240 1s": 0.0, "O272 1s": -0.08, "O276 1s": 0.14, "Si216 2p": 0.05, "O239 1s": 0.05, "O265 1s": -0.08, "O225 1s": -0.01, "Si200 2p": -0.02, "Si207 2p": -0.03, "Si209 2p": -0.04, "Si215 2p": 0.07}}], "agreement_of_the_functionals_on_the_changes": {"margin": 0.1, "all methods": {"on_each_atom's_sign": {"agree": 4, "disagree": 0, "too_close_to_tell": 1}, "on_each_pair's_order": {"agree": 9, "disagree": 0, "too_close_to_tell": 1}}, "r²SCAN against HSE06": {"on_each_atom's_sign": {"agree": 4, "disagree": 0, "too_close_to_tell": 1}, "on_each_pair's_order": {"agree": 9, "disagree": 0, "too_close_to_tell": 1}, "mean_difference": -0.05, "mean_absolute_difference_as_percent_of_the_mean_size": 4.3, "mean_absolute_difference_in_changes_between_atoms_as_percent_of_their_mean_size": 2.2}, "PBEsol against HSE06": {"on_each_atom's_sign": {"agree": 4, "disagree": 0, "too_close_to_tell": 1}, "on_each_pair's_order": {"agree": 9, "disagree": 0, "too_close_to_tell": 1}, "mean_difference": -0.066, "mean_absolute_difference_as_percent_of_the_mean_size": 7.8, "mean_absolute_difference_in_changes_between_atoms_as_percent_of_their_mean_size": 7.6}}, "median minutes for one hole on 32 CPUs, with each functional starting from the last one's orbitals": {"PBEsol": 2.9, "r²SCAN": 3.6, "HSE06": 19.0}, "run_times": ["single points of the ground state in VASP, in PBEsol, then r²SCAN, then HSE06, 3 runs (282 to 283 atoms): 1,799 to 2,586 s each on 32 vCPUs (AMD EPYC, Intel Xeon).", "single points with a core hole in VASP, in PBEsol, then r²SCAN, then HSE06, 15 runs (282 to 283 atoms): 1,193 to 5,942 s each on 32 vCPUs (AMD EPYC, Intel Xeon).", "single points with a core hole in VASP, in PBEsol, then r²SCAN (282 atoms): 1,279 s on 32 vCPUs (AMD EPYC).", "single points with a core hole and no empty bands in VASP, from PBEsol's ground state, in PBEsol (282 atoms): 186 s on 32 vCPUs (AMD EPYC)."]}